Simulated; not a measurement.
{"formula": "ZrB12H12", "space_group": "C2/c", "property": "relaxed structure and formation energy", "method": {"name": "r²SCAN", "program": "dft", "known_error": "On layered and molecular crystals in our tests, it missed measured formation enthalpies by 0.09 eV per atom on average, and without dispersion forces made volumes 4% too large. Its competing phases and elements may have used any of our builds. Put on one zero, their energies agreed within 0.13 meV per atom in nine of ten, but about one magnetic run in fifty ended in another state."}, "notes": ["A learned potential took the relaxation's first steps, and DFT finished it. No distortion of lower symmetry was looked for, except any that an order of spins or orbitals brings, so the crystal may be unstable against one.", "The hull is built from a list of measured and predicted phases of these elements, in the same method. Most of those were relaxed by a learned potential and then loosely by DFT, which in a few left the potential's cell as it was.", "In our tests the cohesive energies of 22 transition metals missed by 0.4 eV per atom on average, and a compound carries its elements' errors in proportion.", "The formation energy leaves out zero-point energy, which matters with so much hydrogen.", "A label such as B1 counts that element's sites, in the structure's order.", "Our list of phases has no other structure of this formula, so none was compared.", "r²SCAN can choose the wrong magnetic order, or give one to a crystal that really has none."], "caution": "Some of these results are doubtful; see the notes after them.", "values": {"formation_energy_eV_per_atom": -0.202, "energy_above_hull_meV_per_atom": 19, "cohesive_energy_eV_per_atom": 4.52, "band_gap_eV": 0.45, "gap_is_direct": false, "least_direct_gap_eV": 0.58, "density_g_per_cm3": 1.61, "volume_Å3_per_atom": 9.6, "magnetic_order": "antiferromagnetic", "kind_of_order_is_decided_in_this_method": true, "net_moment_μB_per_formula_unit": 0.0, "dimensions_of_bonding": 2, "is_polar": false, "nearest_neighbours_Å": {"B–H": 1.19, "Zr–H": 2.15}, "neighbours": {"Zr": "8 H (4 at 2.15 to 2.18 and 4 at 2.48 to 2.50 Å)", "B1, B2, B3, B4, B5 and B6": "1 H at 1.19 to 1.23 Å and 5 B at 1.75 to 1.80 Å", "H1 and H5": "1 B at 1.19 Å", "H2 and H4": "1 B at 1.19 to 1.21 Å and 1 Zr at 2.48 to 2.50 Å", "H3 and H6": "1 B at 1.22 to 1.23 Å and 1 Zr at 2.15 to 2.18 Å"}, "shortest_distances_of_other_pairs_Å": {"Zr–B": 2.64}, "lowest_mixture_of_other_formulas": [{"formula": "B14H16", "space_group": "C2/c", "share_of_atoms": 0.85, "formation_energy_eV_per_atom": -0.108, "structure_is_by_analogy": true}, {"formula": "ZrB2", "space_group": "P6/mmm", "share_of_atoms": 0.115, "formation_energy_eV_per_atom": -1.063, "structure_is_from": "the Materials Project"}, {"formula": "Zr(BH4)4", "space_group": "P-43m", "share_of_atoms": 0.035, "formation_energy_eV_per_atom": -0.198, "structure_is_from": "the Materials Project"}], "energy_above_that_mixture_meV_per_atom": 19}, "structure": {"cell": {"a": 6.433, "b": 12.299, "c": 12.143, "beta": 92.07}, "sites": [["Zr", "4e", 0, 0.1701, 0.25], ["B", "8f", 0.0393, 0.1508, 0.8899], ["B", "8f", 0.0871, 0.0345, 0.8071], ["B", "8f", 0.0917, 0.2675, 0.8072], ["B", "8f", 0.1665, 0.2232, 0.6765], ["B", "8f", 0.1716, 0.079, 0.6749], ["B", "8f", 0.2471, 0.1503, 0.7973], ["H", "8f", 0.0707, 0.1507, -0.0131], ["H", "8f", 0.079, 0.3494, 0.1648], ["H", "8f", 0.1551, 0.0469, 0.3526], ["H", "8f", 0.168, 0.3494, 0.8462], ["H", "8f", 0.2071, 0.4697, 0.3773], ["H", "8f", 0.2096, 0.2274, 0.3797]], "relaxed_in": "r²SCAN", "before_relaxation": {"source": "a guess, made by putting other elements into another crystal's structure, and relaxing or resizing it with learned potentials", "space_group": "C2/c", "cell": {"a": 6.501, "b": 11.769, "c": 10.447, "beta": 90.73}, "sites": [["Zr", "4e", 0, 0.1752, 0.25], ["B", "8f", 0.0369, 0.164, 0.91], ["B", "8f", 0.0865, 0.0414, 0.8144], ["B", "8f", 0.0891, 0.2862, 0.815], ["B", "8f", 0.1674, 0.2384, 0.6641], ["B", "8f", 0.1682, 0.0889, 0.6613], ["B", "8f", 0.2438, 0.165, 0.802], ["H", "8f", 0.0702, 0.1631, 0.0244], ["H", "8f", 0.0796, 0.3321, 0.1553], ["H", "8f", 0.1554, 0.0447, 0.364], ["H", "8f", 0.1571, 0.373, 0.8587], ["H", "8f", 0.2094, 0.4585, 0.4028], ["H", "8f", 0.2097, 0.2092, 0.4004]]}}, "notes_on_the_results": {"notes": ["The strongest bonds, judged by their lengths, form layers, and the shortest contact between those is H–H at 2.59 Å.", "The formation energy is relative to ω-Zr (lower in r²SCAN than its usual form), α-rhombohedral B and H₂ molecules.", "The band gap is indirect, from the zone-boundary point k = (0, 1, 0.5) to the zone-boundary point k = (0.5, 0.5, 0). The least direct gap lies at the zone-boundary point k = (0, 1, 0). Here k is in the reciprocal axes of the conventional cell.", "Without a U, the gap in r²SCAN of a compound with moments on an open d shell can be several times too narrow."]}, "run_times": {"relaxation_and_ground_state": ["The learned potential PET-MAD, first guess at the structure, which DFT may not use (50 atoms): 17 s on 4 vCPUs (Intel Xeon).", "r²SCAN single point, 23 runs: from 4 s (50 atoms, 24 k-points, light settings) to 49 s (50 atoms, 81 k-points, spin-polarised, light settings) on 16 vCPUs, summing to 7.3 min.", "r²SCAN relaxation, 4 runs (50 atoms, spin-polarised): from 8 s (48 k-points, 2 steps) to 39 s (48 k-points, 13 steps) on 16 vCPUs, summing to 1.8 min.", "r²SCAN single point with band energies, 2 runs (50 atoms, 108 k-points, spin-polarised): 49 s (bands at 105 k-points) and 1.9 min (bands at 28 k-points) on 16 vCPUs.", "Together these used 3.2 vCPU-hours."]}}